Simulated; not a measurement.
{"formula": "Na6CdSn2", "space_group": "C2/m", "property": "relaxed structure and formation energy", "method": {"name": "r²SCAN", "program": "dft", "known_error": "On alloys and other crystals with few anions or none in our tests, it missed measured formation enthalpies by 0.05 eV per atom and volumes by 1.5% on average. Its competing phases and elements may have used any of our builds. Put on one zero, their energies agreed within 0.13 meV per atom in nine of ten, but about one magnetic run in fifty ended in another state."}, "notes": ["A learned potential took the relaxation's first steps, and DFT finished it. No distortion of lower symmetry was looked for, except any that an order of spins or orbitals brings, so the crystal may be unstable against one.", "The values with spin–orbit coupling rest on a further run, with no atom moved. All the others leave it out.", "The hull is built from a list of measured and predicted phases of these elements, in the same method. Most of those were relaxed by a learned potential and then loosely by DFT, which in a few left the potential's cell as it was.", "A label such as Na1 counts that element's sites, in the structure's order.", "The formation energy is relative to bcc Na, hcp Cd and grey Sn.", "Our list of phases has no other structure of this formula, so none was compared.", "r²SCAN puts grey tin, the reference for Sn, about 0.1 eV per atom too far below white tin, the metal (against the real difference in Mehl et al., arXiv:2010.07168). So a metal's formation energy can be about 0.1 eV too high for each Sn atom, as our fit to measured intermetallics also finds, with a wide scatter. That changes its energy above the hull only where elemental Sn is a competing phase."], "caution": "Some of these results are doubtful; see the notes after them.", "structure": {"cell": {"a": 10.277, "b": 5.465, "c": 9.406, "beta": 97.07}, "sites": [["Na", "4i", 0.1721, 0, 0.595], ["Na", "4i", 0.2975, 0, 0.9329], ["Na", "4i", 0.4779, 0, 0.2785], ["Cd", "2a", 0, 0, 0], ["Sn", "4i", 0.1579, 0, 0.2569]], "relaxed_in": "r²SCAN", "before_relaxation": {"source": "a calculated one from the Open Quantum Materials Database", "space_group": "C2/m", "cell": {"a": 10.168, "b": 5.442, "c": 9.364, "beta": 97}, "sites": [["Na", "4i", 0.1701, 0, 0.5991], ["Na", "4i", 0.3009, 0, 0.9313], ["Na", "4i", 0.4774, 0, 0.2824], ["Cd", "2a", 0, 0, 0], ["Sn", "4i", 0.1583, 0, 0.2622]]}}, "values": {"formation_energy_eV_per_atom": -0.236, "energy_above_hull_meV_per_atom": 2, "cohesive_energy_eV_per_atom": 1.8, "band_gap_eV": 0.0, "states_at_fermi_level_per_eV_per_atom": 0.05, "unenhanced_sommerfeld_coefficient_mJ_per_K2_per_mol_of_atoms": 0.11, "density_g_per_cm3": 3.09, "volume_Å3_per_atom": 29.13, "magnetic_order": "none", "formation_energy_with_spin_orbit_eV_per_atom": -0.237, "band_gap_with_spin_orbit_eV": 0.0, "states_at_fermi_level_with_spin_orbit_per_eV_per_atom": 0.05, "dimensions_of_bonding": 3, "is_polar": false, "nearest_neighbours_Å": {"Cd–Sn": 2.74, "Na–Sn": 3.17, "Na–Cd": 3.2, "Na–Na": 3.21}, "neighbours": {"Na1": "4 Sn (1 at 3.17, 2 at 3.44 and 1 at 3.82 Å) and 7 Na at 3.28 to 3.76 Å", "Na2": "3 Cd (1 at 3.20 and 2 at 3.45 Å), 5 Na at 3.21 to 3.54 Å and 3 Sn (2 at 3.33 and 1 at 3.53 Å)", "Na3": "10 Na (5 at 3.23 to 3.65 and 5 at 4.14 to 4.34 Å), 3 Sn (1 at 3.27 and 2 at 3.32 Å) and 2 Cd at 3.81 Å", "Cd": "2 Sn at 2.74 Å (180° apart) and 10 Na (2 at 3.20, 4 at 3.45 and 4 at 3.81 Å)", "Sn": "1 Cd at 2.74 Å and 10 Na at 3.17 to 3.82 Å"}, "lowest_mixture_of_other_formulas": [{"formula": "Na15Sn4", "space_group": "I-43d", "share_of_atoms": 0.586, "formation_energy_eV_per_atom": -0.212, "structure_is_from": "the Materials Project"}, {"formula": "Na2CdSn", "space_group": "P6_3/mmc", "share_of_atoms": 0.395, "formation_energy_eV_per_atom": -0.28, "structure_is_from": "the Materials Project"}, {"formula": "NaCd2", "space_group": "P6_3/mmc", "share_of_atoms": 0.018, "formation_energy_eV_per_atom": -0.142, "structure_is_by_analogy": true}], "energy_above_that_mixture_meV_per_atom": 2}, "notes_on_the_results": {"notes": ["The states at the Fermi level are averaged over about 0.1 eV. Its bands overlap so little that this average may be what gives it most of them, so they and the Sommerfeld coefficient are only rough.", "The relaxed crystal is itself among the listed phases, one built by analogy with a form of Na₆ZnSn₂.", "No moments survive from a start with parallel spins.", "Any gap is under 0.05 eV, as the valence and conduction bands touch or nearly do.", "With spin–orbit coupling it has no gap, as the valence and conduction bands overlap by at least 0.02 eV. Without it there is none, as they touch.", "Its bands, in r²SCAN, touch or overlap only slightly, and that functional can close a real gap."]}, "run_times": {"relaxation_and_ground_state": ["The learned potential PET-MAD, first guess at the structure, which DFT may not use (9 atoms): 24 s on 4 vCPUs (Intel Xeon).", "r²SCAN single point, 2 runs (9 atoms): 19 s (50 k-points, spin-polarised) and 23 s (128 k-points, light settings) on 4 vCPUs (Intel Xeon).", "r²SCAN single point, 2 runs (9 atoms): 7 s (128 k-points, spin-polarised, light settings) and 9 s (384 k-points) on 16 vCPUs.", "r²SCAN relaxation, 2 runs (9 atoms): 5 s (72 k-points, 6 steps) and 6 s (160 k-points, 3 steps) on 16 vCPUs (AMD EPYC).", "r²SCAN single point with band energies, 2 runs (9 atoms, 180 k-points): 6 s (bands at 34 k-points) and 15 s (bands at 236 k-points) on 16 vCPUs.", "r²SCAN single point with band energies (9 atoms, 180 k-points, bands at 15 k-points): 30 s on 4 vCPUs (Intel Xeon).", "r²SCAN single point with density of states (9 atoms, 81 k-points, 648-point k-mesh for the density of states): 12 s on 16 vCPUs (AMD EPYC).", "r²SCAN+SOC single point with density of states (9 atoms, 81 k-points, 648-point k-mesh for the density of states): 3.0 min on 16 vCPUs (Intel Xeon).", "r²SCAN+SOC single point with band energies (9 atoms, 81 k-points, bands at 12 k-points): 7 s on 16 vCPUs (AMD EPYC).", "Together these used 72 vCPU-minutes."]}}